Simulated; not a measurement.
{"formula": "CuAlO2", "space_group": "R-3m", "property": "point defect", "of": {"defect": "N on O's site"}, "method": {"name": "r²SCAN supercell at one k-point, searched from several starting structures in PBEsol, corrected for its size, and set against HSE06's band edges", "program": "VASP 6.6.1, with our DFT code for the band edges and the permittivity, and pydefect 0.10.1 for the correction", "known_error": "Twenty-four acceptors' levels were 0.26 eV from measured ones on average, and mostly too deep, and localised holes were up to 0.8 eV too deep; formation energies were 0.5 eV off for Schottky and Frenkel pairs, nearly all in halides, and a like calculation of neutral oxygen vacancies was 0.8 eV off."}, "notes": ["Charges from +1 to −1 were calculated, in a supercell of 80 atoms whose images lie 9.9 Å apart. There, at one mean-value k-point, away from Γ, VASP relaxed six defect structures with PBEsol, and then, with r²SCAN, the best at each charge that the defect held. A relaxation stops, often at its first step in the second functional, once it is predicted to gain under 4 meV more in the first or 8 meV in the second, and that gain is counted. One that runs out of steps may have up to 50 meV left. The size correction (after Kumagai and Oba) uses a static permittivity of 6.7 to 10.2 by axis.", "N₂ and O₂ are taken as no richer than at 1000 K and 1 bar, and all else is at 0 K.", "The remaining notes are on the crystal's structure and ground state.", "r²SCAN puts Cu's and Ag's filled d levels too high, so such a compound's gap is typically 0.8 to 1.5 eV too narrow, and can close."], "caution": "Some of these results are doubtful; see the notes after them.", "values": {"host_band_gap_eV": 3.48, "stable_charges": [0, -1], "further_charges_may_be_stable": true, "transition_levels": [{"charges": "0/-1", "above_valence_band_eV": null, "below_conduction_band_eV": null}], "formation_energy_with_fermi_level_at_valence_band_top_eV": {"0": null, "-1": 4.97}, "formation_energy_with_fermi_level_in_mid_gap_eV": 3.23, "growth_for_these_energies": {"favours_the_defect": "most", "chemical_potentials_from_elements_at_0_K_eV": {"N": -1.03, "O": -1.76}, "in_equilibrium_with": ["elemental Cu", "N₂ gas at 1000 K and 1 bar", "solid Al₂O₃ from the Materials Project"]}, "unpaired_electrons": {"0": 1, "-1": 0}}, "structure": {"cell": {"a": 2.845, "c": 16.943}, "sites": [["Cu", "3a", 0, 0, 0], ["Al", "3b", 0, 0, 0.5], ["O", "6c", 0, 0, 0.1098]], "relaxed_in": "r²SCAN", "starting_structure": "a calculated one from the Materials Project"}, "ground_state": {"method": "r²SCAN", "program": "our DFT code", "energy_above_hull_meV_per_atom": 0, "magnetic_order": "none"}, "notes_on_the_results": {"notes": ["Aligned by the mean electrostatic potential, HSE06's valence-band top lies 0.87 eV below r²SCAN's, and its conduction-band bottom 0.35 eV above r²SCAN's, whose gap is 2.26 eV with the supercell's settings. Unless it is said below, a deep level stays put while those edges move, so its depth changes by that edge's shift.", "At the level (0/−1) the hole is localised on a single Cu (one with 1 N and 1 O neighbours), though it is at the point of spreading. Its energy is taken from the orbital that it empties, in the distorted cell with that orbital filled, since r²SCAN would spread it out, and moves with the valence-band top from r²SCAN to HSE06. In our tests holes that spread this far over their neighbours came out 0.2 to 0.3 eV too deep in a cell of the usual size. It isn't known whether the defect can turn positive, since no starting structure put a second hole into the first one's distortion. It isn't clear whether one of its orbitals shifts with a band edge from r²SCAN to HSE06, which leaves its acceptor level (between 0.77 and 1.17 eV above the valence-band top) unsettled.", "At a charge of −1, it has 1 Cu at 1.81 Å and 3 Al at 1.88 Å, where O had 1 Cu at 1.86 Å and 3 Al at 1.90 Å. At a charge of 0 the defect has the localised hole. 31% of its orbital is on one Cu, with 23% in all on three more Cu nearby. The first Cu's bond to N, of 1.81 Å, shortens by 0.02 Å, and its bond to O, of 1.88 Å, hardly changes.", "At a charge of 0 the defect can capture an electron from the conduction-band bottom, which frees 2.71 eV. Its luminescence isn't settled, since its level (0/−1) turns on whether one of its orbitals moves with a band edge, which is in doubt, so these numbers are only for information. The atoms then move, by 0.5 amu^½ Å in mass-weighted distance, and give 0.19 eV to phonons, so the emission peaks at 2.52 eV. Of that relaxation, 0.14 eV is the correction for the cell's size, mostly for the ions' polarisation beyond it. The motion and its forces are only those within the cell. They relax too little within the cell for the phonons' energy to be told from noise, but by a classical estimate the band is 0.24 eV wide at half its height at 300 K. As it came, that energy is 83 meV, for a Huang–Rhys factor of 2.3, which is only for information. The two states' parabolas cross 8.1 eV up, which is the classical barrier to capture without light. Any error in HSE06's gap passes into these energies.", "These numbers aren't settled, and are only for information. With the Fermi level at the valence-band top, the formation energy came out at 4.20 eV at a charge of 0. Counted from the valence-band top, the runs put the level (0/−1) at 0.77 eV.", "Only the nearest neighbours are listed, so longer bonds may be left out. HSE06 often makes so wide a gap too narrow, by a few tenths of an eV or, in the widest, by over 2 eV, so levels may lie further from one edge or both than is given, and one just inside the true gap may be missed. The edges' error also passes into the formation energies of charged states, and of those with a shallow or localised carrier."]}, "run_times": {"this_property": ["Our DFT code, r²SCAN single point (4 atoms, 256 k-points): 4 s on 4 vCPUs (Intel Xeon).", "Our DFT code, HSE06 single point with band energies (4 atoms, 256 k-points, bands at 5 k-points): 23 s on 16 vCPUs (AMD EPYC).", "Our DFT code, r²SCAN single point with band energies (4 atoms, 500 k-points, bands at 4 k-points): 5 s on 4 vCPUs (AMD EPYC).", "Our DFT code, r²SCAN DFPT Γ-point phonons, permittivity and Born charges with their ground state (4 atoms, 400 k-points, further k-points of its own for the field's response): 13 s on 4 vCPUs (AMD EPYC).", "pydefect, finite-size charge corrections, 10 runs: 2 to 4 s each on 4 vCPUs, summing to 29 s.", "Its runs, timed or not, include those on the perfect crystal, and any on an element, but not those behind its hull of competing phases."]}}